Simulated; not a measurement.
{"material": "amorphous Zn₅₂Sn₄₈ oxide", "family": "amorphous oxide semiconductors", "design": {"base": "Sn", "second": "Zn", "second_percent": 52, "third": null, "third_percent": 0, "fourth": null, "fourth_percent": 0}, "nominal_atomic_percent": {"O": 59.68, "Sn": 19.35, "Zn": 20.97}, "method": "One cell of this glass, which learned potentials quenched from the melt and DFT then relaxed. One cell's values scatter about the glass's. Springs kept the hot anions from pairing. So fast a quench leaves more disorder than a real glass has, and the composition may really crystallise or unmix. VASP then calculated the cells in r²SCAN+rVV10 at one k-point, without spin. A cell counts as relaxed if no force is over 0.15 eV/Å. A learned potential proposes how the ions follow a strain or a field, and directions in which it slides are pinned. That can leave one cell's modulus a fifth too high. The moduli are Voigt's averages, an upper bound. Neighbours are counted within 1.32 times the cation's usual distance to its three nearest anions, and their means are over the cations. The mean bond length averages each kind of bond's median. The formation energy is from the elements' crystals and molecules, whose runs had their own cutoff and k-meshes, with no correction. The electrons' responses are plain r²SCAN's. ε∞ is from our DFT code, by perturbation theory on a 3×3×3 mesh, with the cells as VASP had relaxed them. The ions' part of κ is VASP's, with Born charges from a finite field at one k-point. The spectrum is VASP's, of independent electrons on a 3×3×3 mesh, with the empty bands raised by HSE06's shift. Tauc's line is fitted where α is 30,000 to 200,000 per cm, and no gap is given where it ends well below the cells' lowest transitions. The index is at 633 nm, from our DFT code's ε∞, with that spectrum's dispersion.", "check_against_measurements": {"summary": "Against measurements on dense films and bulk glasses of oxides and oxynitrides, this method's mean error, and its root-mean-square error in a change, were: density 1% low and 5% (45 cases); Young's modulus 18% low and 21% (29 cases); index 1% high and 3% (34 cases); dielectric constant κ 3% low and 37% (76 cases); Tauc gap 13% low and 23% (31 cases, and 1 with no value). Over amorphous materials of all sorts, they were 1% high and 2% for 50 bond lengths, and 1% high and 13% for 53 coordination numbers. No formation energy or thermal conductivity was compared. Those cases had ε∞ from VASP's finite field at one k-point, so the index and κ with our DFT code's ε∞ haven't been compared with measurements.", "properties": {"density": {"bar": "met", "least_change_taken_as_resolved": "12%"}, "Young's modulus": {"bar": "missed, with an error in a change of 21% (23% among films), against a bar of 11% and 64% for predicting no change", "least_change_taken_as_resolved": "26%"}, "refractive index": {"bar": "missed, with an error in a change of 4.1% among films, against a bar of 3.5% and 19% for predicting no change", "least_change_taken_as_resolved": "7%"}, "dielectric constant κ": {"bar": "missed, with an error in a change of 37% (45% among films), against a bar of 15% and 90% for predicting no change", "least_change_taken_as_resolved": "57%"}, "mean bond length": {"bar": "missed, with an error in a change of 2.7% among films, against a bar of 2% and 22% for predicting no change", "least_change_taken_as_resolved": "4%"}, "mean coordination number": {"bar": "missed, with an error in a change of 13% (15% among films), against a bar of 10% and 69% for predicting no change", "least_change_taken_as_resolved": "17%"}}}, "atoms_in_the_cell": {"O": 61, "Sn": 20, "Zn": 21}, "density_g_per_cm3": 6.196, "youngs_modulus_gpa": 125.612, "mean_coordination": 5.098, "mean_bond_length_angstrom": 2.042, "formation_energy_ev_per_atom": -1.69, "static_dielectric_constant": 13.652, "refractive_index": 2.11, "bulk_modulus_gpa": 119.43, "shear_modulus_gpa": 47.411, "electronic_dielectric_constant": 4.226, "hse06_gap_between_levels_at_gamma_ev": 2.365, "failures": [], "structure_from_the_learned_potential": {"cubic_cell_side_angstrom": 10.836, "positions_angstrom": {"O": [[9.969, 8.187, 8.669], [2.87, 7.099, 8.305], [1.983, 9.955, 9.138], [10.52, 2.361, 6.736], [3.656, 5.46, 2.996], [1.028, 3.37, 10.386], [6.052, 7.272, 4.312], [6.205, 4.352, 1.587], [7.917, 6.847, 9.62], [5.35, 9.272, 5.953], [7.506, 2.513, 3.557], [2.201, 1.217, 5.915], [4.671, 1.288, 9.979], [0.121, 9.421, 5.655], [8.372, 9.137, 4.341], [9.559, 10.132, 10.619], [2.102, 1.86, 8.589], [6.561, 4.612, 4.939], [6.078, 6.883, 1.107], [0.476, 4.782, 8.12], [1.995, 2.957, 3.301], [3.559, 4.232, 7.98], [6.064, 4.261, 9.89], [3.868, 9.357, 0.67], [6.201, 0.502, 4.692], [0.419, 9.567, 2.897], [10.763, 6.167, 10.447], [8.931, 7.822, 1.752], [7.278, 1.575, 0.699], [0.697, 5.231, 1.905], [8.951, 4.388, 9.833], [4.61, 8.926, 8.756], [7.885, 8.162, 6.693], [5.151, 1.674, 2.132], [0.578, 6.603, 4.043], [7.218, 0.036, 7.714], [6.356, 9.546, 2.382], [1.955, 4.285, 5.625], [4.333, 0.629, 7.33], [3.33, 0.109, 3.511], [10.312, 3.924, 4.352], [6.812, 2.867, 7.196], [8.84, 0.215, 2.557], [10.057, 2.505, 1.342], [8.726, 5.057, 1.631], [3.212, 6.757, 5.704], [8.906, 5.684, 6.878], [0.622, 6.928, 6.569], [1.908, 0.563, 1.045], [6.703, 9.788, 10.18], [8.768, 0.489, 5.719], [2.807, 8.251, 3.421], [3.23, 6.484, 0.081], [9.548, 1.688, 9.085], [1.407, 8.529, 0.485], [3.82, 3.672, 0.534], [8.433, 6.31, 4.071], [2.825, 9.325, 6.197], [4.433, 2.328, 5.152], [0.041, 1.342, 3.832], [5.679, 6.306, 7.163]], "Sn": [[2.094, 5.578, 7.138], [10.365, 4.342, 0.513], [3.034, 8.331, 9.968], [7.283, 9.94, 5.906], [4.316, 7.887, 7.027], [6.877, 0.686, 2.571], [1.543, 8.075, 5.038], [4.088, 0.061, 5.35], [7.43, 7.939, 3.032], [9.679, 6.082, 8.759], [2.373, 9.74, 2.109], [0.886, 2.623, 5.136], [0.273, 2.769, 8.576], [6.408, 2.628, 5.28], [4.497, 5.472, 1.249], [7.238, 6.357, 5.84], [5.586, 10.75, 8.812], [7.416, 5.437, 0.085], [9.941, 10.486, 4.253], [5.604, 2.644, 0.388]], "Zn": [[2.053, 10.799, 7.405], [0.982, 1.904, 2.002], [1.374, 6.633, 0.816], [5.732, 8.864, 0.678], [5.698, 4.446, 7.984], [10.237, 5.553, 5.384], [0.251, 9.369, 9.802], [7.444, 4.618, 3.172], [10.023, 6.452, 2.67], [2.839, 3.756, 9.741], [3.677, 2.115, 3.23], [1.809, 4.957, 3.544], [9.834, 9.52, 1.546], [9.412, 2.625, 3.208], [9.057, 1.202, 0.044], [2.696, 0.82, 10.179], [8.548, 1.616, 7.406], [9.85, 8.294, 6.761], [4.222, 6.982, 3.973], [8.268, 8.824, 9.648], [3.436, 2.481, 6.998]]}}, "structure_relaxed_by_dft": {"cubic_cell_side_angstrom": 10.817, "positions_angstrom": {"O": [[9.949, 8.168, 8.661], [2.861, 7.084, 8.296], [1.972, 9.934, 9.113], [10.504, 2.357, 6.717], [3.661, 5.445, 3.004], [1.028, 3.357, 10.374], [6.05, 7.27, 4.315], [6.197, 4.339, 1.588], [7.887, 6.829, 9.604], [5.34, 9.256, 5.947], [7.49, 2.512, 3.551], [2.191, 1.208, 5.89], [4.657, 1.295, 9.955], [0.13, 9.421, 5.65], [8.36, 9.115, 4.326], [9.538, 10.112, 10.602], [2.085, 1.854, 8.563], [6.545, 4.608, 4.94], [6.081, 6.88, 1.134], [0.474, 4.773, 8.104], [1.988, 2.961, 3.288], [3.548, 4.23, 7.971], [6.06, 4.241, 9.865], [3.862, 9.349, 0.666], [6.19, 0.5, 4.682], [0.428, 9.541, 2.897], [10.75, 6.151, 10.423], [8.924, 7.8, 1.741], [7.262, 1.575, 0.694], [0.701, 5.217, 1.902], [8.937, 4.37, 9.811], [4.604, 8.912, 8.745], [7.874, 8.148, 6.683], [5.135, 1.674, 2.129], [0.589, 6.595, 4.033], [7.202, 0.038, 7.692], [6.351, 9.533, 2.377], [1.954, 4.278, 5.613], [4.326, 0.635, 7.319], [3.329, 0.107, 3.505], [10.282, 3.916, 4.337], [6.8, 2.863, 7.187], [8.826, 0.217, 2.549], [10.034, 2.492, 1.335], [8.712, 5.046, 1.628], [3.209, 6.742, 5.696], [8.882, 5.66, 6.872], [0.62, 6.921, 6.556], [1.909, 0.564, 1.041], [6.696, 9.78, 10.163], [8.759, 0.491, 5.701], [2.814, 8.237, 3.414], [3.241, 6.482, 0.084], [9.534, 1.669, 9.069], [1.402, 8.514, 0.484], [3.811, 3.677, 0.537], [8.433, 6.296, 4.073], [2.818, 9.307, 6.192], [4.417, 2.328, 5.145], [0.049, 1.334, 3.816], [5.666, 6.297, 7.157]], "Sn": [[2.09, 5.569, 7.126], [10.348, 4.328, 0.518], [3.024, 8.318, 9.948], [7.27, 9.922, 5.89], [4.311, 7.873, 7.019], [6.861, 0.688, 2.566], [1.545, 8.068, 5.026], [4.072, 0.06, 5.349], [7.415, 7.918, 3.013], [9.655, 6.071, 8.743], [2.376, 9.727, 2.106], [0.884, 2.622, 5.117], [0.263, 2.767, 8.562], [6.388, 2.626, 5.272], [4.494, 5.467, 1.257], [7.227, 6.346, 5.835], [5.576, 10.736, 8.797], [7.402, 5.415, 0.086], [9.926, 10.466, 4.24], [5.587, 2.637, 0.389]], "Zn": [[2.002, 10.781, 7.378], [0.982, 1.907, 1.987], [1.374, 6.62, 0.819], [5.722, 8.85, 0.674], [5.672, 4.436, 7.966], [10.211, 5.543, 5.367], [0.246, 9.349, 9.783], [7.444, 4.604, 3.175], [10.012, 6.436, 2.67], [2.825, 3.762, 9.731], [3.664, 2.12, 3.229], [1.817, 4.957, 3.54], [9.829, 9.498, 1.539], [9.393, 2.603, 3.198], [9.04, 1.191, 0.048], [2.686, 0.812, 10.148], [8.54, 1.61, 7.387], [9.842, 8.287, 6.751], [4.225, 6.977, 3.972], [8.255, 8.803, 9.641], [3.42, 2.475, 6.992]]}}, "run_times": ["r²SCAN response to a field in our DFT code, 4 runs (99 to 102 atoms): 26 to 38 s each on one H100."]}